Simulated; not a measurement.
{"material": "amorphous SiO₂/largely crystalline HfO₂ with an oxide layer of 75% P and 25% Pa", "family": "dipole layers between amorphous silica and largely crystalline hafnia", "design": {"dopant": "P", "codopant": "Pa", "share": 25}, "added_cations_1e14_per_cm2": {"P": 5.44, "Pa": 1.81}, "method": "Learned potentials made this structure. NEP89 quenched the two films, and PET-MAD relaxed them, and then, with every mass set to 25 u, melted the middle of the stack at 5000 K, held it at 3200 K for 4.5 ps, cooled it to 1400 K in 9 ps and then to 100 K, and relaxed it. r²SCAN at 500 eV (PAW, Γ point, dipole correction) then relaxed it for up to 12 steps, towards 0.12 eV/Å. Atoms tagged 0 stayed where the potentials put them, and those tagged 2 moved as one body. The undoped stacks' and crystalline oxides' values were calculated beforehand in the DFT code, with the same PAW files. A threshold shift is the vacuum step of a blank, which is the same stack with a layer of HfO₂, less this stack's. In trials with P alone, no chain of bonds joined the silica to the hafnia in 3 of 16 cells. The shift of such a cell is that of two separate faces with the oxide between them, and not of a bonded gate stack.", "check_against_measurements": "This method missed its check: for six elements, differences between mean shifts were 0.32 V off, where 0.25 was allowed and predicting no change gives 0.44. That supports a large change's direction, and not its size. The other quantities are unchecked. No measured shift was compared for P. No measured shift was compared for Pa.", "limits": "There is no silicon channel, gate metal or fixed charge, and the layer was put at the interface by hand. The potentials have no explicit long-range electrostatics. PET-MAD's energies favour large dipoles more than r²SCAN's do, so it probably exaggerates differences between layers. The slab's free faces can set its gap. The melt's height is fixed by an assumed volume for each oxide, which the added thickness mostly repeats.", "note": "This is one small glass. Its step scatters from glass to glass by 0.6 to 1.2 V, depending on the layer, so only the mean of many is a prediction. A state's shares are as the DFT code divides it among the atoms, and another division would give other shares.", "zero_of_the_shifts": "The blank only adds HfO₂ to HfO₂, which should shift nothing, yet its vacuum step lies 0.26 ± 0.05 V from that of the stack with no layer, for an unknown cause. So the zero of these shifts is unsure by about that much, and those from the blank were mostly more negative than the measured ones.", "threshold_shift_of_all_cells_V": {"mean": -0.594, "standard_error": 0.094, "cells": 126, "mean_from_the_stack_with_no_layer": -0.326}, "r2SCAN": {"vacuum_step_hafnia_less_silica_eV": -3.808, "slab_gap_eV": 1.516, "highest_filled_state_shares": {"O": 0.96, "Si": 0.04, "Hf": 0.0, "P": 0.0, "Pa": 0.0}, "lowest_empty_state_shares": {"O": 0.14, "Si": 0.0, "Hf": 0.03, "P": 0.0, "Pa": 0.82}, "threshold_shift_V": 2.181, "largest_force_left_eV_per_angstrom": 0.689, "dopants": {"P": {"effective_coordination_number": 3.89, "oxygen_bond_angstrom": 1.536, "share_of_its_oxygens_on_Si": 0.14, "share_of_its_oxygens_on_Hf": 0.5}, "Pa": {"effective_coordination_number": 4.31, "oxygen_bond_angstrom": 2.083, "share_of_its_oxygens_on_Si": 0.0, "share_of_its_oxygens_on_Hf": 0.7}}, "Si_O_Si_bridges": 47, "oxygens_on_one_Si": 3, "O_O_bonds": 0}, "structure_from_the_learned_potentials": {"cell_angstrom": [10.5, 10.5, 30.0], "elements": "O O O Si O Si Si Si O O O O O O Si O Si Si O O O O O O Si O Si O O Si Si Si O Si O O O Si Si O O O O O O O O Si O O O Si O Si O O O O O O Si O Si O Si O Si O Si O Si O O O O O O O Hf O O O O O O Hf Hf Hf O Hf O Hf O O Hf O O O O O O O O O O Hf O O Hf O O O O Hf O Hf Hf O O O O Hf O Hf O O Hf O O O Hf Hf O O Hf Hf Hf Hf O Hf Hf O O Hf O O O O O O P O O O P O O O O O O O Pa P O O P P P O Pa O", "tags": "1010001111111110011110001100010101011111001110111010111000000010011100001121121121221222111112221212112112221122111122222121122111112122222122211111111111111111111111111111", "positions_angstrom": [[6.477, 7.832, 11.186], [4.009, 0.845, 5.666], [1.762, 1.898, 12.094], [4.506, 9.771, 5.781], [3.148, 3.468, 6.133], [2.521, 4.906, 6.73], [3.223, 5.163, 9.717], [9.198, 2.948, 9.182], [6.86, 0.305, 11.756], [10.482, 6.001, 12.167], [9.827, 0.88, 12.035], [0.303, 9.297, 13.301], [1.732, 5.601, 10.221], [5.133, 5.584, 14.121], [5.922, 1.613, 11.704], [4.399, 2.02, 8.026], [7.486, 9.611, 5.972], [4.156, 2.184, 9.596], [4.475, 1.41, 12.462], [3.232, 0.986, 10.216], [8.422, 9.07, 12.191], [7.993, 0.663, 5.831], [10.472, 0.589, 6.216], [8.596, 8.468, 5.558], [7.259, 9.329, 10.894], [6.526, 5.293, 10.438], [9.773, 7.464, 6.114], [3.448, 8.718, 5.07], [9.188, 4.302, 8.243], [3.051, 0.95, 11.84], [3.411, 1.947, 6.729], [9.654, 4.843, 12.908], [0.634, 7.739, 5.224], [0.236, 2.174, 11.649], [2.069, 1.305, 7.387], [2.733, 10.001, 12.475], [1.982, 7.574, 12.027], [9.432, 10.066, 12.885], [0.964, 6.735, 11.094], [8.129, 3.26, 10.327], [2.666, 6.396, 6.022], [0.243, 10.16, 8.611], [8.554, 9.114, 9.732], [3.507, 3.604, 10.084], [10.254, 3.403, 12.572], [9.349, 5.873, 6.041], [6.069, 9.774, 9.713], [1.814, 8.817, 13.016], [0.258, 7.828, 10.148], [8.902, 1.745, 8.109], [5.636, 2.043, 10.167], [9.834, 4.478, 6.755], [4.209, 6.226, 10.433], [7.247, 4.159, 11.351], [0.034, 2.551, 10.062], [1.863, 9.152, 6.91], [10.144, 7.732, 7.691], [6.03, 9.548, 5.199], [9.42, 3.087, 5.95], [0.948, 4.583, 6.904], [9.185, 1.55, 6.509], [3.348, 5.159, 8.087], [5.758, 6.738, 10.227], [7.209, 9.273, 7.535], [2.166, 7.961, 5.796], [6.515, 3.03, 12.276], [9.966, 8.736, 9.045], [8.124, 4.973, 12.46], [1.078, 0.036, 7.271], [4.611, 9.432, 7.379], [5.838, 8.989, 8.333], [5.655, 7.423, 8.722], [7.729, 5.889, 15.698], [3.155, 6.288, 19.186], [1.696, 4.367, 24.878], [5.942, 2.455, 19.223], [8.289, 7.777, 20.572], [4.135, 0.858, 24.928], [9.816, 0.933, 18.793], [8.335, 4.543, 20.376], [1.731, 2.621, 22.921], [3.34, 6.888, 16.367], [1.695, 0.867, 24.874], [6.948, 7.862, 24.879], [2.895, 9.384, 18.98], [5.573, 4.362, 23.405], [0.324, 4.364, 23.402], [8.241, 6.11, 24.502], [0.556, 4.291, 21.19], [7.285, 2.586, 20.699], [10.478, 9.728, 19.717], [1.833, 6.082, 20.801], [4.62, 1.611, 17.374], [4.138, 4.36, 24.929], [5.572, 0.86, 23.406], [9.386, 0.863, 24.93], [5.833, 7.93, 21.309], [1.733, 9.612, 22.92], [0.943, 8.333, 17.76], [9.388, 4.362, 24.928], [2.316, 8.242, 14.479], [0.333, 6.016, 19.319], [9.704, 2.615, 23.112], [3.251, 2.574, 19.371], [5.681, 6.28, 19.489], [8.239, 9.61, 24.504], [9.709, 9.615, 23.115], [4.456, 2.61, 23.115], [7.114, 9.64, 20.687], [3.075, 4.436, 20.976], [6.983, 6.113, 22.919], [9.707, 6.113, 23.109], [0.549, 7.798, 21.213], [9.828, 4.234, 19.044], [6.075, 4.541, 17.632], [6.629, 2.635, 17.079], [8.238, 2.612, 24.505], [4.458, 9.609, 23.112], [6.984, 9.607, 22.921], [6.947, 4.364, 24.875], [1.697, 7.861, 24.872], [4.503, 0.946, 19.495], [1.734, 6.109, 22.916], [9.966, 7.841, 19.331], [8.426, 2.602, 18.629], [4.458, 6.11, 23.112], [0.322, 0.866, 23.405], [8.362, 0.805, 20.469], [5.892, 0.92, 21.209], [5.928, 4.292, 21.23], [1.716, 9.689, 20.895], [1.831, 2.612, 20.836], [9.389, 7.86, 24.925], [0.647, 0.958, 21.336], [0.325, 7.861, 23.4], [5.576, 7.86, 23.405], [2.989, 6.109, 24.501], [2.988, 2.612, 24.503], [4.138, 7.859, 24.929], [7.085, 6.108, 20.878], [2.989, 9.609, 24.503], [6.981, 2.611, 22.922], [6.945, 0.861, 24.875], [4.408, 7.878, 19.744], [3.121, 0.679, 20.923], [0.459, 2.581, 19.194], [5.477, 9.635, 19.432], [8.106, 9.042, 16.128], [3.048, 7.939, 21.141], [8.674, 7.298, 17.833], [8.76, 4.762, 15.792], [4.803, 8.361, 15.092], [9.72, 4.932, 14.581], [3.529, 3.964, 17.173], [1.906, 9.502, 17.727], [8.039, 3.409, 15.789], [7.936, 9.5, 18.591], [9.438, 0.563, 16.815], [6.258, 7.868, 17.403], [2.92, 9.409, 16.528], [7.083, 0.827, 16.122], [1.304, 0.377, 17.849], [5.462, 5.987, 15.849], [3.89, 2.651, 16.34], [9.6, 4.79, 17.095], [8.829, 0.136, 14.385], [8.369, 0.092, 15.829], [7.657, 8.394, 17.515], [3.398, 8.189, 15.564], [2.791, 2.085, 15.572], [4.406, 4.429, 19.196], [5.221, 3.105, 15.627]]}, "structure_after_r2SCAN": {"cell_angstrom": [10.5, 10.5, 30.0], "elements": "O O O Si O Si Si Si O O O O O O Si O Si Si O O O O O O Si O Si O O Si Si Si O Si O O O Si Si O O O O O O O O Si O O O Si O Si O O O O O O Si O Si O Si O Si O Si O Si O O O O O O O Hf O O O O O O Hf Hf Hf O Hf O Hf O O Hf O O O O O O O O O O Hf O O Hf O O O O Hf O Hf Hf O O O O Hf O Hf O O Hf O O O Hf Hf O O Hf Hf Hf Hf O Hf Hf O O Hf O O O O O O P O O O P O O O O O O O Pa P O O P P P O Pa O", "tags": "1010001111111110011110001100010101011111001110111010111000000010011100001121121121221222111112221212112112221122111122222121122111112122222122211111111111111111111111111111", "positions_angstrom": [[6.512, 7.78, 11.204], [4.009, 0.845, 5.666], [1.781, 1.832, 12.04], [4.506, 9.771, 5.781], [3.148, 3.468, 6.133], [2.521, 4.906, 6.73], [3.258, 5.15, 9.7], [9.208, 2.951, 9.152], [6.876, 0.271, 11.758], [10.3, 5.914, 11.759], [9.907, 0.796, 11.679], [0.309, 9.329, 13.232], [1.756, 5.576, 10.14], [5.175, 6.029, 13.548], [5.91, 1.545, 11.681], [4.399, 2.02, 8.026], [7.486, 9.611, 5.972], [4.166, 2.187, 9.578], [4.456, 1.282, 12.421], [3.238, 0.966, 10.138], [8.418, 9.08, 12.248], [7.993, 0.663, 5.831], [10.472, 0.589, 6.216], [8.596, 8.468, 5.558], [7.268, 9.296, 10.884], [6.516, 5.242, 10.413], [9.773, 7.464, 6.114], [3.448, 8.718, 5.07], [9.188, 4.302, 8.243], [3.044, 0.864, 11.741], [3.411, 1.947, 6.729], [9.664, 4.789, 12.656], [0.634, 7.739, 5.224], [0.296, 2.146, 11.487], [2.069, 1.305, 7.387], [2.701, 9.866, 12.247], [1.86, 7.379, 12.091], [9.496, 10.137, 12.712], [0.946, 6.694, 10.954], [8.156, 3.209, 10.338], [2.666, 6.396, 6.022], [0.243, 10.16, 8.611], [8.578, 9.054, 9.768], [3.542, 3.602, 10.102], [10.258, 3.327, 12.453], [9.349, 5.873, 6.041], [6.07, 9.747, 9.729], [1.763, 8.75, 12.882], [0.398, 7.918, 10.094], [8.902, 1.745, 8.109], [5.642, 2.016, 10.16], [9.834, 4.478, 6.755], [4.224, 6.22, 10.436], [7.21, 4.087, 11.317], [0.119, 2.631, 9.942], [1.863, 9.152, 6.91], [10.144, 7.732, 7.691], [6.03, 9.548, 5.199], [9.42, 3.087, 5.95], [0.948, 4.583, 6.904], [9.185, 1.55, 6.509], [3.348, 5.159, 8.087], [5.776, 6.715, 10.21], [7.209, 9.273, 7.535], [2.166, 7.961, 5.796], [6.474, 2.972, 12.271], [9.982, 8.745, 9.023], [8.084, 4.867, 12.463], [1.078, 0.036, 7.271], [4.611, 9.432, 7.379], [5.838, 8.989, 8.333], [5.655, 7.423, 8.722], [7.966, 6.239, 15.245], [3.359, 6.68, 18.662], [1.854, 4.817, 24.307], [6.27, 2.808, 18.459], [8.482, 8.201, 20.13], [4.293, 1.308, 24.357], [10.219, 1.466, 18.549], [8.524, 5.096, 19.89], [1.89, 3.07, 22.35], [3.825, 7.548, 16.249], [1.853, 1.317, 24.304], [7.106, 8.311, 24.308], [3.017, 9.689, 18.41], [5.731, 4.811, 22.834], [0.483, 4.813, 22.832], [8.399, 6.56, 23.932], [0.725, 4.761, 20.676], [7.476, 3.007, 20.092], [10.697, 10.115, 19.24], [2.05, 6.544, 20.256], [4.522, 1.908, 16.851], [4.296, 4.81, 24.358], [5.731, 1.309, 22.835], [9.544, 1.312, 24.36], [5.957, 8.347, 20.733], [1.892, 10.061, 22.35], [0.997, 8.881, 17.14], [9.547, 4.812, 24.357], [2.354, 8.283, 14.368], [0.587, 6.529, 18.782], [9.862, 3.064, 22.542], [3.671, 3.04, 18.994], [5.913, 6.74, 18.813], [8.397, 10.059, 23.933], [9.867, 10.065, 22.544], [4.614, 3.059, 22.544], [7.274, 10.052, 20.136], [3.246, 4.906, 20.433], [7.141, 6.562, 22.348], [9.865, 6.562, 22.538], [0.73, 8.229, 20.702], [10.136, 4.704, 18.697], [5.978, 4.922, 16.837], [6.424, 2.972, 16.219], [8.396, 3.062, 23.934], [4.616, 10.058, 22.542], [7.142, 10.056, 22.351], [7.106, 4.814, 24.304], [1.855, 8.31, 24.301], [4.743, 1.37, 18.898], [1.892, 6.558, 22.345], [10.124, 8.284, 18.848], [8.911, 3.049, 18.587], [4.616, 6.559, 22.541], [0.48, 1.315, 22.834], [8.515, 1.146, 20.03], [6.045, 1.384, 20.616], [6.079, 4.714, 20.592], [1.951, 10.089, 20.326], [2.143, 3.086, 20.292], [9.547, 8.31, 24.354], [0.786, 1.465, 20.661], [0.483, 8.311, 22.829], [5.734, 8.309, 22.834], [3.147, 6.559, 23.93], [3.146, 3.061, 23.933], [4.296, 8.309, 24.358], [7.242, 6.57, 20.301], [3.147, 10.058, 23.932], [7.139, 3.06, 22.351], [7.103, 1.31, 24.304], [4.577, 8.29, 19.102], [3.294, 1.081, 20.318], [0.921, 3.156, 18.638], [5.644, 10.035, 18.827], [8.51, 9.433, 15.733], [3.243, 8.377, 20.569], [8.832, 7.573, 17.398], [8.928, 5.055, 15.433], [4.83, 8.828, 14.471], [9.946, 5.096, 14.278], [3.409, 4.211, 16.76], [2.029, 9.976, 17.202], [8.102, 3.75, 15.432], [8.102, 9.763, 18.141], [9.571, 1.044, 16.594], [6.524, 8.294, 16.679], [3.031, 9.952, 15.983], [7.24, 1.127, 15.744], [1.554, 0.874, 17.478], [5.798, 6.697, 15.097], [3.649, 2.948, 15.868], [9.712, 5.104, 16.748], [9.114, 0.597, 14.102], [8.621, 0.527, 15.529], [7.924, 8.729, 17.007], [3.545, 8.633, 15.223], [2.483, 2.356, 15.229], [4.614, 4.901, 18.539], [4.91, 3.305, 14.963]]}, "run_times": ["melt and quench of 2 cells with the learned potential PET-MAD, 64 runs (172 atoms): 2,131 to 17,304 s each on 4 vCPUs (AMD EPYC, Intel Xeon).", "r²SCAN relaxation, 128 runs (172 atoms): 285 to 2,963 s each on 16 vCPUs (AMD EPYC, Intel Xeon).", "HSE06 single point, 4 runs (172 atoms): 396 to 627 s each on 16 vCPUs (AMD EPYC)."]}